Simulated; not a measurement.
{"material": "amorphous Si₉₃H₇ at 2.303 g/cm³", "nominal_atomic_percent": {"H": 7.0, "Si": 93.0}, "how_its_cells_were_made": "Learned potentials (NEPs) cooled 6 melts of about 105 atoms (starting temperature 2000 to 2300 K) at 4.8 to 320 K/ps, at the stated density. Of several coolings of each, the amorphous one of lowest energy was annealed by the learned potential PET-MAD. The amorphous ones were 5 from NEP89 and 1 from the NEP fitted to PBEsol. VASP, in r²SCAN+rVV10 without spin, then relaxed each glass's atoms at 0 K. Springs hindered gas molecules from forming while it was hot. The density is an input. So fast a quench leaves far more dangling bonds than a real film has, and the composition may really crystallise or unmix.", "cell": "Number 6 of 6. One cell's values scatter about the glass's.", "atoms_in_the_cell": {"H": 6, "Si": 96}, "structure": {"method": "A learned potential's quench, last relaxed in r²SCAN+rVV10 by our DFT code.", "cubic_cell_side_angstrom": 12.49, "positions_angstrom": {"H": [[12.35, 8.73, 7.68], [1.31, 10.71, 6.6], [12.21, 0.81, 7.42], [3.42, 9.33, 8.61], [4.12, 1.53, 7.97], [9.08, 1.78, 0.89]], "Si": [[7.11, 9.37, 8.08], [2.8, 10.6, 9.12], [4.18, 8.11, 6.16], [5.55, 9.96, 12.26], [1.44, 3.17, 7.29], [0.36, 0.71, 4.3], [9.04, 1.18, 10.36], [0.95, 11.06, 1.21], [7.46, 2.62, 11.22], [7.82, 11.11, 2.2], [11.74, 7.29, 2.38], [10.66, 3.46, 2.99], [10.37, 5.71, 3.43], [4.48, 11.31, 10.55], [7.19, 2.03, 3.91], [3.25, 7.98, 2.81], [0.39, 7.54, 5.49], [9.64, 5.1, 10.03], [11.69, 5.85, 9.13], [3.86, 3.45, 2.68], [5.47, 2.66, 5.32], [6.14, 2.97, 2.04], [1.02, 11.01, 3.59], [2.5, 11.56, 6.98], [9.82, 9.89, 10.11], [10.06, 11.29, 2.68], [4.85, 6.94, 4.23], [11.17, 12.31, 7.85], [5.47, 2.04, 7.57], [3.25, 10.29, 3.65], [10.53, 9.07, 3.41], [7.06, 5.87, 6.87], [9.13, 7.05, 6.63], [4.06, 12.33, 2.8], [4.43, 6.93, 9.61], [12.19, 5.71, 12.08], [10.22, 9.4, 12.32], [1.94, 5.66, 0.07], [9.43, 2.31, 4.64], [3.59, 1.64, 4.3], [5.03, 4.71, 10.21], [5.72, 7.55, 7.78], [1.57, 2.95, 9.71], [6.34, 11.48, 5.58], [8.84, 8.1, 8.93], [5.1, 7.74, 11.7], [1.9, 1.2, 5.99], [11.15, 11.45, 0.66], [10.54, 0.22, 4.51], [10.8, 3.87, 11.69], [10.47, 11.01, 6.13], [8.5, 8.0, 0.54], [2.25, 6.89, 6.69], [11.91, 7.89, 0.14], [9.71, 3.05, 6.92], [3.59, 2.95, 10.89], [7.17, 11.69, 0.09], [6.91, 7.65, 3.53], [8.21, 11.54, 10.55], [1.37, 9.15, 12.44], [2.92, 3.64, 0.53], [8.7, 8.44, 4.78], [12.09, 9.69, 4.99], [4.2, 10.41, 5.78], [5.17, 4.96, 5.49], [1.21, 2.18, 0.94], [6.5, 3.27, 9.21], [8.24, 4.37, 8.2], [2.81, 4.73, 6.08], [8.19, 10.19, 6.13], [6.94, 0.28, 7.46], [8.31, 6.82, 10.9], [0.43, 2.77, 3.07], [2.21, 6.9, 8.98], [6.4, 5.75, 11.78], [11.78, 4.29, 7.18], [1.29, 6.82, 3.44], [1.28, 5.19, 10.2], [8.36, 6.32, 2.32], [0.19, 8.06, 8.98], [6.39, 11.28, 9.16], [2.61, 0.27, 0.91], [6.73, 9.12, 1.72], [2.02, 4.53, 3.81], [4.14, 0.83, 11.64], [6.15, 1.34, 0.2], [11.06, 6.03, 5.73], [3.12, 7.68, 0.45], [7.5, 4.56, 1.02], [11.03, 0.46, 11.35], [11.63, 11.31, 9.85], [9.2, 1.07, 8.05], [9.45, 3.23, 0.98], [12.49, 2.25, 11.4], [0.9, 9.88, 10.26], [6.38, 12.38, 3.44]]}}, "density": {"method": "It's an input.", "g_per_cm3": 2.3}, "pressure": {"method": "The static pressure at that density, in r²SCAN+rVV10 by our DFT code.", "known_error": "It was within 1.5 GPa of VASP's in 19 films. It depends on the quench, and isn't a prediction of a deposited film's stress.", "gpa": 1.2}, "thermal_conductivity": {"method": "Calculated by the harmonic theory of Allen and Feldman, in r²SCAN+rVV10 without spin, by our plane-wave PAW DFT code. That relaxed the cell's atoms again at its volume, to 0.003 eV/Å, and found its force constants by perturbation theory, at 500 eV and the k-point (¼, ¼, ¼). They were interpolated to 4×4×4 wavevectors, with the long-ranged forces of the Born charges. A mode's diffusivity sums its couplings to the others by the heat flux, and we gave that sum's delta function a Gaussian's standard deviation of 1.1 meV, which is four spacings of the lower half of the modes. The modes have Bose–Einstein statistics, and the structure is frozen at every temperature. Anharmonicity, the long free paths of sound waves, any electrons' heat and a film's interfaces are left out.", "known_error": "It failed its check, and can read far too low. For 17 films of silicon nitride, silicon and carbon at room temperature, it gave a median 0.7 of the measured value, and 0.4 to 1.0 for eight in ten. It told them apart no better than one constant does. Hydrogenated silicon came out at a third of the measured value, and a bulk diamond-like carbon at under a tenth. Three carbon films read 0.8 to 1.5 at room temperature, and 0.4 to 0.9 at 100 K.", "cautions": ["Some of these results are doubtful; see the notes after them."], "at_300_k_w_per_m_k": 0.777, "along_x_y_and_z_at_300_k_w_per_m_k": [0.796, 0.78, 0.754], "by_temperature_w_per_m_k": {"100 K": 0.463, "150 K": 0.611, "200 K": 0.695, "250 K": 0.745, "300 K": 0.777, "400 K": 0.811, "500 K": 0.829, "600 K": 0.839}, "notes_on_the_results": {"cautions": ["In this cell, halving or doubling the Gaussian changes the value at 300 K by 12%.", "In this cell, halving or doubling the Gaussian changes the value at 100 K by 18%."]}}, "dielectric_response": {"method": "Perturbation theory in r²SCAN+rVV10 by our DFT code, on a shifted 2×2×2 mesh, with the ions' part from the harmonic modes at Γ. One soft mode can dominate that part in a cell.", "known_error": "These weren't checked against measurements, and defect levels in a quenched cell's gap can inflate them. In 16 cells the electronic constant was a median 7% above that of a method in VASP, and the static one 11%.", "electronic_dielectric_constant": 17.1, "static_dielectric_constant": 17.9, "mean_born_charges_e": {"H": -0.75, "Si": 0.05}}, "run_times": ["r²SCAN+rVV10 relaxation, perturbation theory with a field and Allen–Feldman sums in our DFT code (102 atoms): 1,536 s on 16 vCPUs (AMD EPYC)."]}